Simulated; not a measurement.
{"material": "amorphous As₃₀Ge₂₀Sn₁₅Te₃₅", "nominal_atomic_percent": {"As": 30.0, "Ge": 20.0, "Sn": 15.0, "Te": 35.0}, "how_its_cells_were_made": "A learned potential (a NEP) cooled 6 melts of about 100 atoms (starting temperature 1200 K) at 0.7 K/ps, under 0.3 GPa, and another, PET-MAD, annealed them. VASP, in r²SCAN+rVV10 without spin, then relaxed each glass's atoms and volume at 0 K. The melts were cooled under a load, which was chosen to bring six trial glasses near their measured densities. So fast a quench leaves more disorder than a real glass has, and the composition may really crystallise or unmix.", "cell": "Number 5 of 6. One cell's values scatter about the glass's.", "atoms_in_the_cell": {"As": 30, "Ge": 20, "Sn": 15, "Te": 35}, "structure": {"method": "A learned potential's quench, last relaxed in r²SCAN+rVV10 by our DFT code.", "cubic_cell_side_angstrom": 14.36, "positions_angstrom": {"As": [[2.73, 2.17, 9.65], [10.46, 3.87, 2.06], [9.9, 0.62, 1.68], [6.98, 1.51, 9.05], [5.88, 5.02, 4.22], [2.63, 13.4, 12.34], [0.72, 13.89, 10.89], [3.71, 4.07, 3.4], [4.62, 6.22, 5.98], [9.11, 1.36, 7.82], [13.16, 6.71, 4.44], [9.02, 2.59, 0.46], [6.87, 12.64, 2.81], [10.63, 11.24, 1.69], [6.24, 5.24, 0.59], [10.48, 13.08, 0.1], [3.07, 11.99, 8.75], [6.95, 3.08, 1.76], [9.25, 6.86, 3.47], [5.79, 6.8, 2.56], [11.76, 4.72, 0.15], [11.49, 7.78, 3.05], [5.4, 12.09, 7.93], [8.4, 3.1, 6.14], [11.98, 1.92, 2.23], [10.89, 12.49, 3.75], [4.18, 4.22, 7.38], [1.68, 1.32, 5.27], [2.51, 5.87, 4.65], [4.06, 0.43, 10.82]], "Ge": [[3.67, 2.71, 5.43], [14.24, 2.94, 5.14], [9.72, 11.06, 12.38], [8.49, 9.19, 3.99], [0.81, 1.97, 11.11], [12.78, 6.82, 1.1], [3.47, 8.61, 13.39], [13.55, 9.13, 5.78], [3.57, 9.97, 10.07], [7.08, 10.82, 9.74], [6.59, 3.66, 7.9], [1.96, 11.1, 6.74], [12.19, 5.77, 6.52], [13.05, 13.61, 12.14], [5.9, 11.88, 5.43], [5.69, 1.25, 0.59], [1.7, 0.07, 0.06], [3.35, 7.31, 2.85], [9.95, 4.79, 7.15], [8.27, 10.75, 2.13]], "Sn": [[1.57, 0.35, 7.83], [11.7, 7.25, 11.43], [9.55, 9.12, 8.17], [0.1, 10.49, 14.32], [12.98, 2.96, 9.93], [3.26, 4.33, 14.21], [10.62, 13.74, 9.59], [4.91, 0.33, 7.79], [2.63, 9.91, 3.06], [1.32, 6.61, 10.06], [8.41, 6.92, 0.87], [7.92, 2.63, 11.41], [5.62, 7.27, 11.74], [8.75, 14.26, 4.13], [13.66, 13.01, 3.99]], "Te": [[14.2, 4.53, 3.02], [12.12, 11.47, 10.94], [7.33, 9.43, 0.07], [14.17, 10.13, 2.89], [0.82, 2.54, 13.69], [3.23, 12.23, 4.68], [13.94, 5.48, 12.07], [5.71, 1.06, 5.1], [1.79, 8.55, 6.5], [6.26, 9.19, 5.33], [11.91, 8.88, 13.91], [8.35, 6.83, 6.89], [8.84, 13.22, 6.98], [3.51, 5.23, 11.43], [12.34, 7.92, 8.09], [7.32, 5.19, 10.0], [3.56, 0.66, 1.91], [13.77, 11.86, 6.77], [8.14, 12.99, 11.1], [12.98, 0.79, 8.07], [10.38, 10.46, 5.37], [5.28, 10.99, 11.74], [3.43, 10.87, 0.53], [1.91, 6.99, 0.65], [14.36, 4.5, 7.32], [8.87, 8.75, 10.99], [9.75, 5.6, 13.05], [7.09, 13.44, 0.23], [4.93, 8.05, 9.04], [13.21, 13.28, 0.4], [1.48, 9.22, 11.51], [11.43, 1.3, 11.97], [5.13, 2.23, 12.56], [11.97, 1.53, 4.89], [10.5, 4.4, 9.71]]}}, "density": {"method": "The volume that VASP's r²SCAN+rVV10 gave after the learned potential's quench.", "known_error": "It was about 4% under the measured density in 32 chalcogenide glasses and films.", "g_per_cm3": 5.58}, "thermal_conductivity": {"method": "Calculated by the harmonic theory of Allen and Feldman, in r²SCAN+rVV10 without spin, by our plane-wave PAW DFT code. That relaxed the cell's atoms again at its volume, to 0.003 eV/Å, and found its force constants by perturbation theory, at 300 eV and Γ. They were interpolated to 4×4×4 wavevectors. The long-ranged forces of the Born charges are left out in this cell, where the filled and empty levels at that k-point, which may be a defect's, lie within 0.5 eV, and the levels there are smeared by 0.05 eV. A mode's diffusivity sums its couplings to the others by the heat flux, and we gave that sum's delta function a Gaussian's standard deviation of 0.36 meV, which is four spacings of the lower half of the modes. The modes have Bose–Einstein statistics, and the structure is frozen at every temperature. Anharmonicity, the long free paths of sound waves, any electrons' heat and a film's interfaces are left out.", "known_error": "It usually reads low, and it failed its check on changes. For about 35 chalcogenide glasses and films at room temperature, it gave a median of about 0.75 of the measured value, and 0.6 to 1.15 for eight in ten. Most bulk selenides read about 0.7, as did Ge₂Sb₂Te₅, the best-measured film, while one laboratory's films and two Te-rich glasses mostly read high. It followed the changes among bulk Ge–Ga–Se glasses, but among like tellurides it did worse than assuming none. Other temperatures are unchecked, and many such glasses soften or crystallise below 600 K.", "at_300_k_w_per_m_k": 0.156, "along_x_y_and_z_at_300_k_w_per_m_k": [0.157, 0.152, 0.161], "by_temperature_w_per_m_k": {"100 K": 0.145, "150 K": 0.152, "200 K": 0.154, "250 K": 0.156, "300 K": 0.156, "400 K": 0.157, "500 K": 0.158, "600 K": 0.158}}, "run_times": ["r²SCAN+rVV10 relaxation, perturbation theory and Allen–Feldman sums in our DFT code (100 atoms): 994 s on 16 vCPUs (AMD EPYC)."]}